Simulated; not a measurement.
{"property": "XPS core-level shifts at a defect", "host": "4H-SiC", "formula": "SiC", "space_group": "P6_3mc", "defect": "As on a site of Si", "symbol": "As_Si(+1)", "charge": 1, "series": ["Core-level shifts of the host's atoms around a guest on a site of Si in 4H-SiC"], "method": "Every value is calculated by DFT, and not measured, in the plane-wave PAW program VASP 6.6.1. The cell has 160 sites, on a lattice from r²SCAN in our DFT code, with one mean-value k-point, a cutoff of 410 eV and the PAW files As_GW, C and Si_GW. The start is the lowest state of this charge in an earlier search of many sites, shapes and spins, in r²SCAN and HSE06. Its relaxation is in the meta-GGA r²SCAN, as a closed shell. That state's bonds, charges and core levels are used to choose at most three atoms, within 5.5 Å of the defect. On that structure, r²SCAN, the screened hybrid HSE06 and the GGA PBEsol give each one's binding energy as the difference of two total energies (ΔSCF), without and with a whole core hole. Its electron leaves the cell, the valence electrons relax, and the atoms and the other core electrons are held. The hole has no spin, and there is no spin–orbit coupling. Such an energy holds a constant of the PAW file, so only its shift is given, from a reference in the same supercell. Our own code aligns each cell with the perfect one by its far atoms' core levels, and takes out the potential of a charged defect's images, as Kumagai and Oba's point charges (Phys. Rev. B 89, 195205) in the crystal's calculated static permittivity. Bader charges are from critic2, with the smooth valence density summed in the whole density's basins, so they can differ from all-electron ones. The warm-ups start from neutral atoms' density, which in a charged cell draws a harmless warning from VASP's mixer (BRMIX).", "definitions": "A positive shift is to a higher binding energy. It's that between two peaks of one sample, with one Fermi level, in the limit of few defects. A defect that moves the Fermi level also moves all the peaks together, which isn't counted. A charged defect's own potential is counted, with no screening by free carriers or by a nearby defect of the other sign. The initial-state part is from the Kohn–Sham core level in the ground state, and the screening part is the rest, which is negative where the electrons screen the hole better than at the reference. The final state is the one that an SCF with a closed shell reached, and there are no satellites, widths or intensities. Few atoms lie beside a dilute defect, so a shift doesn't show that its peak could be seen. A small v is a vacancy.", "lab_check": "This method missed its lab check, whose mark was a mean miss of 25%. On 36 shifts of a host's atom with one or two known bonds changed, r²SCAN's mean miss was 0.63 eV, or 56% of the measured shifts' mean size (59% in HSE06 and 52% in PBEsol). Of the 34 that were measured at 0.3 eV or more, it gave 33 the right sign and 1 almost no shift, but it gave the smaller shift of Si–H in silicon the wrong sign. All are lines of O, C, Si, Ge or As, so no metal's line was checked, and none was measured at a lone defect in a bulk crystal. They are of the same bond at a surface, at an interface or in a film, where its strain, screening and charge differ. Our shift was too large in 13 of the 14 where our defect was charged (mostly O–H), and too small in 15 of the 22 where it was neutral. On 6 shifts between two forms of a guest, mostly in heavily doped or implanted samples, r²SCAN's mean miss was 2.55 eV (89%), with every sign right. Most of that miss is from two shifts in SiO₂ between forms of opposite charge, which it made about 2.5 times too large.", "known_error": "In our tests in r²SCAN, a cell about twice as large moved 35 shifts at 16 charged defects by a mean 0.02 eV (1.5% of their mean size) and at most 0.08, and 12 shifts at 6 neutral ones by a mean 0.04 eV (6%) and at most 0.15, at a deep defect in silicon. A cutoff of 600 eV with harder PAW files for the light elements moved 20 shifts by a mean 0.01 eV (0.7%). Like atoms' core levels in the perfect cells differ by up to 0.04 eV, and mostly by under 0.01, so a shift of under 0.1 eV means little. Searching 61 defects again, with three times the random moves, found a lower state at 7 of their 183 stable charges (4%).", "notes": ["As's own line isn't given, as this defect is the reference for As's other forms in this crystal.", "In our tests on a few gas molecules, the frozen core of this PAW file for Si made Si 2p shifts about 10% larger than all-electron ΔSCF's in PySCF with bonds to F or Cl, and about 20% with bonds to O."], "lines": [{"line": "C 1s", "atom": "C3", "which": "the C whose bonds the defect changes most, or one of several such, which is on or near a site of its own, 1.9 Å from the nearest part of the defect", "neighbours_in_r²SCAN": "3 Si at 1.90 to 1.91 Å and 1 As at 1.92 Å", "Bader_charge_in_r²SCAN_e": -2.24, "against": "the line of C on the same kind of site in the perfect crystal", "shift_eV": {"r²SCAN": 1.1, "HSE06": 1.12, "PBEsol": 1.05}, "shift_from_the_mean_line_of_all_its_sites_eV": {"r²SCAN": 1.08, "HSE06": 1.1, "PBEsol": 1.03}, "agreement_between_methods": "The three methods agree on the sign. They span 0.07 eV, or 6% of their mean size.", "parts_in_r²SCAN_eV": {"initial_state": 1.24, "screening": -0.14}, "alignment_and_images_included_in_r²SCAN_eV": 0.34, "reference_sites_in_r²SCAN": [{"is_this_atom's": true, "share": 0.5, "neighbours": "4 Si at 1.88 to 1.90 Å", "Bader_charge_e": -2.73, "shift_from_the_mean_eV": -0.03}, {"share": 0.5, "neighbours": "4 Si at 1.89 Å", "Bader_charge_e": -2.73, "shift_from_the_mean_eV": 0.03}]}, {"line": "Si 2p", "atom": "Si6", "which": "of the Si at and around the defect, the one with the largest initial-state shift, which is on or near a site of its own, 3.1 Å from the nearest part of the defect", "neighbours_in_r²SCAN": "4 C at 1.87 to 1.90 Å", "Bader_charge_in_r²SCAN_e": 2.74, "against": "the line of Si on the same kind of site in the perfect crystal", "shift_eV": {"r²SCAN": 0.45, "HSE06": 0.46, "PBEsol": 0.44}, "shift_from_the_mean_line_of_all_its_sites_eV": {"r²SCAN": 0.43, "HSE06": 0.44, "PBEsol": 0.42}, "agreement_between_methods": "The three methods agree on the sign. They span 0.02 eV, or 4% of their mean size.", "parts_in_r²SCAN_eV": {"initial_state": 0.45, "screening": 0.0}, "alignment_and_images_included_in_r²SCAN_eV": 0.33, "reference_sites_in_r²SCAN": [{"is_this_atom's": true, "share": 0.5, "neighbours": "4 C at 1.88 to 1.89 Å", "Bader_charge_e": 2.74, "shift_from_the_mean_eV": -0.02}, {"share": 0.5, "neighbours": "4 C at 1.89 to 1.90 Å", "Bader_charge_e": 2.73, "shift_from_the_mean_eV": 0.02}]}], "structure_in_r²SCAN": {"shape": "One As lies on a 4-fold site of Si, with 4 C at 1.92 Å. The site of Si that holds As is of kind 1 of 2, which has 4 C at 1.88 to 1.89 Å in the perfect crystal.", "largest_force_eV_per_Å": 0.03, "triplet_above_the_closed_shell_at_this_structure_and_k_point_eV": 3.0, "nearest_and_most_shifted_atoms": {"columns": "atom, x, y and z (Å from the defect's middle), Bader charge (e), and initial-state shift (eV; C 1s and Si 2p) from its own site in the perfect crystal, or for one of the defect's own atoms from its reference", "rows": ["As1 0.000 0.000 0.000 +1.34 –", "C2 0.001 1.811 -0.641 -2.24 +1.24", "C3 1.569 -0.905 -0.641 -2.24 +1.24", "C4 -1.569 -0.906 -0.641 -2.24 +1.24", "C5 0.001 -0.001 1.925 -2.25 +1.23", "Si6 -1.561 2.683 0.002 +2.74 +0.45", "Si7 -3.105 0.011 0.002 +2.74 +0.44", "Si8 1.544 -2.694 0.002 +2.74 +0.44", "Si9 -1.543 -2.695 0.002 +2.74 +0.44", "Si10 1.563 2.684 0.003 +2.74 +0.44", "Si11 -1.560 0.900 2.531 +2.73 +0.44", "Si12 3.106 0.011 0.003 +2.74 +0.44", "Si13 1.564 0.901 2.531 +2.73 +0.44", "Si14 0.002 -1.805 2.531 +2.73 +0.44", "Si15 0.001 1.785 -2.554 +2.73 +0.44", "Si16 -1.546 -0.893 -2.553 +2.73 +0.44", "C17 0.001 0.000 -3.149 -2.73 +0.48"]}, "primitive_cell_Å": ["3.0779 0.0000 0.0000", "-1.5390 2.6655 0.0000", "0.0000 0.0000 10.0772"], "supercell_matrix": [[0, 4, 0], [2, -1, -1], [-5, -2, 0]], "nearest_image_Å": 12.3}, "run_times": ["r²SCAN relaxation in VASP, with core levels and a triplet's single point (160 atoms): 716 s on 16 vCPUs (AMD EPYC).", "r²SCAN relaxation of the perfect cell in VASP, with core levels and Bader charges (160 atoms): 369 s on 16 vCPUs (AMD EPYC).", "r²SCAN single point in VASP, and its Bader charges in critic2, 2 runs (160 atoms): 228 to 277 s each on 16 vCPUs (AMD EPYC).", "r²SCAN single points without a core hole and with each, in VASP, from a semilocal warm-up, 3 runs (160 atoms): 379 to 752 s each on 16 vCPUs (AMD EPYC).", "HSE06 single point without a core hole, in VASP, from a semilocal warm-up, 2 runs (160 atoms): 331 to 651 s each on 16 vCPUs (AMD EPYC, Intel Xeon).", "HSE06 single point with a core hole, in VASP, from a semilocal warm-up, 6 runs (160 atoms): 397 to 755 s each on 16 vCPUs (AMD EPYC).", "PBEsol single points without a core hole and with each, in VASP, from a semilocal warm-up, 3 runs (160 atoms): 191 to 249 s each on 16 vCPUs (AMD EPYC).", "PBEsol single point without a core hole, in VASP, from a semilocal warm-up (160 atoms): 72 s on 16 vCPUs (AMD EPYC)."]}